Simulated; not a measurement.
{"material": "amorphous As₂₉Se₅₃Te₁₈", "nominal_atomic_percent": {"As": 29.0, "Se": 53.0, "Te": 18.0}, "how_its_cells_were_made": "A learned potential (a NEP) cooled 6 melts of about 100 atoms (starting temperature 1200 K) at 0.7 K/ps, under 0.3 GPa, and another, PET-MAD, annealed them. VASP, in r²SCAN+rVV10 without spin, then relaxed each glass's atoms and volume at 0 K. The melts were cooled under a load, which was chosen to bring six trial glasses near their measured densities. So fast a quench leaves more disorder than a real glass has, and the composition may really crystallise or unmix.", "cell": "Number 2 of 6. One cell's values scatter about the glass's.", "atoms_in_the_cell": {"As": 30, "Se": 54, "Te": 18}, "structure": {"method": "A learned potential's quench, last relaxed in r²SCAN+rVV10 by our DFT code.", "cubic_cell_side_angstrom": 14.551, "positions_angstrom": {"As": [[9.89, 8.37, 13.47], [8.75, 13.53, 0.44], [0.15, 0.15, 7.86], [3.66, 0.49, 13.27], [13.12, 5.35, 5.43], [9.68, 5.0, 2.05], [2.46, 6.22, 2.16], [6.83, 6.83, 7.43], [9.26, 10.9, 10.65], [6.1, 8.72, 12.04], [1.22, 0.62, 1.7], [5.9, 12.12, 4.67], [11.49, 12.92, 8.34], [12.49, 4.54, 11.54], [7.19, 1.13, 12.32], [6.68, 3.5, 9.45], [11.07, 10.93, 5.4], [2.12, 3.9, 1.0], [5.5, 2.29, 0.68], [0.28, 14.2, 11.7], [14.05, 9.47, 10.65], [13.67, 6.27, 8.87], [5.49, 0.4, 7.69], [11.34, 1.0, 5.99], [2.71, 11.69, 5.86], [6.38, 11.38, 6.99], [0.14, 11.17, 7.82], [5.9, 7.2, 4.17], [13.12, 4.94, 0.81], [3.85, 8.29, 9.27]], "Se": [[4.16, 5.58, 3.71], [1.41, 9.72, 6.36], [9.31, 0.92, 1.81], [3.73, 8.18, 11.74], [14.43, 12.21, 0.21], [2.04, 1.59, 8.39], [1.26, 10.97, 10.0], [7.45, 6.67, 12.34], [12.72, 12.63, 5.57], [14.22, 4.74, 13.19], [7.42, 13.59, 7.25], [11.07, 12.48, 10.69], [8.66, 8.23, 6.59], [2.83, 2.26, 2.57], [4.05, 10.65, 4.16], [13.52, 0.62, 9.96], [10.93, 5.74, 0.08], [0.39, 6.17, 6.79], [4.42, 0.37, 5.5], [9.88, 11.32, 7.5], [6.84, 5.35, 5.33], [6.38, 3.05, 2.83], [2.83, 13.71, 0.56], [0.67, 7.36, 10.33], [10.36, 0.51, 8.11], [6.32, 13.61, 0.36], [12.17, 2.78, 1.27], [8.4, 2.14, 10.53], [8.97, 10.66, 13.06], [10.21, 3.12, 5.55], [7.28, 12.46, 10.56], [9.24, 14.42, 12.82], [4.26, 4.28, 14.53], [0.16, 4.17, 4.02], [7.56, 5.82, 1.33], [12.96, 9.63, 8.5], [4.64, 2.65, 10.41], [7.59, 10.71, 3.61], [1.82, 1.53, 12.14], [0.75, 9.55, 1.8], [14.0, 4.04, 9.73], [6.18, 8.84, 9.38], [5.64, 8.79, 0.15], [1.2, 7.86, 3.44], [2.71, 7.19, 14.53], [1.2, 13.6, 3.54], [13.53, 1.89, 6.67], [4.17, 11.71, 7.86], [5.25, 8.26, 6.29], [6.73, 2.44, 7.3], [11.08, 8.15, 11.31], [3.85, 5.88, 8.78], [10.02, 6.77, 3.7], [7.29, 3.03, 13.78]], "Te": [[2.76, 2.25, 6.08], [9.03, 6.79, 10.35], [9.58, 12.29, 3.69], [7.35, 0.8, 3.43], [12.53, 7.27, 3.67], [11.4, 2.2, 12.15], [7.82, 8.4, 1.29], [9.85, 4.35, 7.77], [0.16, 7.97, 14.42], [13.12, 0.54, 13.53], [10.72, 6.96, 7.5], [6.06, 11.83, 12.71], [12.02, 11.88, 14.04], [3.88, 13.1, 11.53], [3.98, 5.01, 11.21], [13.41, 2.07, 3.45], [11.88, 9.24, 0.47], [13.49, 12.7, 2.73]]}}, "density": {"method": "The volume that VASP's r²SCAN+rVV10 gave after the learned potential's quench.", "known_error": "It was about 4% under the measured density in 32 chalcogenide glasses and films.", "g_per_cm3": 4.75}, "thermal_conductivity": {"method": "Calculated by the harmonic theory of Allen and Feldman, in r²SCAN+rVV10 without spin, by our plane-wave PAW DFT code. That relaxed the cell's atoms again at its volume, to 0.003 eV/Å, and found its force constants by perturbation theory, at 300 eV and Γ. They were interpolated to 4×4×4 wavevectors, with the long-ranged forces of the Born charges. A mode's diffusivity sums its couplings to the others by the heat flux, and we gave that sum's delta function a Gaussian's standard deviation of 0.33 meV, which is four spacings of the lower half of the modes. The modes have Bose–Einstein statistics, and the structure is frozen at every temperature. Anharmonicity, the long free paths of sound waves, any electrons' heat and a film's interfaces are left out.", "known_error": "It usually reads low, and it failed its check on changes. For about 35 chalcogenide glasses and films at room temperature, it gave a median of about 0.75 of the measured value, and 0.6 to 1.15 for eight in ten. Most bulk selenides read about 0.7, as did Ge₂Sb₂Te₅, the best-measured film, while one laboratory's films and two Te-rich glasses mostly read high. It followed the changes among bulk Ge–Ga–Se glasses, but among like tellurides it did worse than assuming none. Other temperatures are unchecked, and many such glasses soften or crystallise below 600 K.", "cautions": ["Some of these results are doubtful; see the notes after them."], "at_300_k_w_per_m_k": 0.153, "along_x_y_and_z_at_300_k_w_per_m_k": [0.153, 0.14, 0.165], "by_temperature_w_per_m_k": {"100 K": 0.14, "150 K": 0.147, "200 K": 0.15, "250 K": 0.152, "300 K": 0.153, "400 K": 0.154, "500 K": 0.154, "600 K": 0.155}, "notes_on_the_results": {"cautions": ["In this cell, some interpolated modes away from Γ are imaginary, and are left out."]}}, "dielectric_response": {"method": "Perturbation theory in r²SCAN+rVV10 by our DFT code, on one shifted k-point, with the ions' part from the harmonic modes at Γ. One soft mode can dominate that part in a cell.", "known_error": "These weren't checked against measurements, and defect levels in a quenched cell's gap can inflate them. In 99 chalcogenide cells the electronic constant was a median 6% above that of a method in VASP, and the static one 9%. In this cell, the program warned that the k-points may be too few for this response.", "electronic_dielectric_constant": 11.0, "static_dielectric_constant": 20.4, "mean_born_charges_e": {"As": 1.86, "Se": -1.31, "Te": 0.81}}, "run_times": ["r²SCAN+rVV10 relaxation, perturbation theory with a field and Allen–Feldman sums in our DFT code (102 atoms): 1,188 s on 16 vCPUs (AMD EPYC)."]}